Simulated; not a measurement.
{"guest": "B", "face": "Co(0001)", "about": "B on the face and between the atoms under it. That bears on whether it gathers at the face of a growing film of Co, or is buried in it.", "coverage": "1 B atom in the cell, or 2.1 on each nm²", "method": "Plane-wave PAW DFT in VASP 6.6.1, with its usual datasets at 450 eV. rev-vdW-DF2 made the structures, from the proposals of the learned potential PET-MAD. RPBE, BEEF-vdW and r²SCAN+rVV10 are single points on those, with all lengths scaled to each one's own lattice. The face is an ideal one, in a small cell with no other defect, and energies are electronic unless they say otherwise. The slab is Co54, 10.0 Å thick with its lowest 18 atoms held, in a cell of 0.48 nm² by 23.5 Å. Its k-mesh is 3×3 for structures and 5×5 for energies, which are extrapolated from a Gaussian smearing of 0.2 eV, and have a dipole correction. The slab is a ferromagnet in every run, and rev-vdW-DF2's nonlocal term has its form for spin. Against rev-vdW-DF2's, lengths are +1.7% in RPBE, +1.2% in BEEF-vdW, -0.2% in r²SCAN+rVV10. A depth is measured from the surface that a ball of radius 4 Å traces as it rolls over the film's nuclei. An atom is on the face where that is negative, shallow down to 2.15 Å, and deep from there to 4.3 Å.", "search": "PET-MAD relaxed 53 starts of the atom, on the face and under it, and found 6 minima that leave the other atoms on their sites. DFT relaxed the lowest few of each zone. A zone's state is the lowest that ended there. Any structure in which whole planes of the film had slid was set aside, even if lower, since these values are for the unfaulted film. PET-MAD then tried 7 bands between near minima, and 48 pushes of the atom. A top is the highest saddle that DFT converged on the lowest route that was found between two states, and was followed down on both sides. A route may begin at any site on the face whose depth is less than −0.8 Å, since moves along the face are taken to be easier. A lower state or route may exist, and a hop this near the face needn't have the bulk's barrier. Last, as a test, each buried state with a film atom over 0.6 Å off its clean site was shaken at random, by about 0.08 Å an atom, and relaxed again. One such shake can miss an unstable state.", "known_errors": ["Our check against measurements, mostly quoted ones, had only lone atoms in pure metals, with no halogen and only two on a lattice site. It added the interstitials' zero-point energies. For the deepest H's energy against the enthalpy of solution in the bulk, in 14 cases (H), rev-vdW-DF2 was off by a mean 0.11 eV (24% of their mean size), and by 21% in the changes between them, which met our mark. The first figure is 42% in RPBE, 52% in BEEF-vdW and 23% in r²SCAN+rVV10. For the face's state against the deepest, beside the enthalpy of segregation, in 15 cases (C, S, Si and H), rev-vdW-DF2 was off by a mean 0.29 eV (23% of their mean size), and by 56% in the changes between them, which missed our mark. The first figure is 25% in RPBE, 25% in BEEF-vdW and 30% in r²SCAN+rVV10. Those on a lattice site were off by 0.70 eV (50%) and 0.75 eV (79%), against measurements that we had marked beforehand as weak.", "For the barriers against measured ones, most of which are of diffusion in the bulk and were set beside the inner hop's, in 15 cases (C, H, N and O), rev-vdW-DF2 was off by a mean 0.24 eV (18% of their mean size), and by 34% in the changes between them, which missed our mark. The first figure is 17% in RPBE, 19% in BEEF-vdW and 19% in r²SCAN+rVV10.", "In random samples, the differences between a case's states and tops moved by a mean 0.01 eV (1% of their mean size) and at most 0.10 eV, in 174 cases, with two more k-points each way in rev-vdW-DF2. Lone atoms' formation energies then moved by a mean 0.01 eV (1% of their mean size) and at most 0.14 eV, in 171 cases. The Bader charges' grid wasn't tested.", "Our DFT code, a second code with its own datasets, differed on the energies between states and tops by a mean 0.02 eV (1% of their mean size) and at most 0.14 eV, in 122 cases, and in r²SCAN+rVV10 by a mean 0.02 eV (1% of their mean size) and at most 0.15 eV, in 122 cases. It didn't repeat the formation energies.", "On lattice sites, a larger slab moved those differences in rev-vdW-DF2 by a mean 0.11 eV (13% of their mean size) and at most 0.53 eV, in 18 cases, and the formation energies by a mean 0.09 eV (5% of their mean size) and at most 0.59 eV, in 20 cases.", "Between the atoms, a larger slab moved those differences in rev-vdW-DF2 by a mean 0.08 eV (4% of their mean size) and at most 0.37 eV, in 9 cases, and the formation energies by a mean 0.05 eV (4% of their mean size) and at most 0.20 eV, in 9 cases.", "With three times the starts, on the same potential, 1 of 119 states and 1 of 15 tops were new or over 0.05 eV lower."], "states": {"on the face": {"formation_energy_eV": {"from": "BH3 less 3/2 H2, in the gas", "rev-vdW-DF2": -0.43, "RPBE": -0.1, "BEEF-vdW": -0.09, "r²SCAN+rVV10": -0.05, "range": "0.38 eV, 227% of their mean size", "signs": "agree"}, "in_rev-vdW-DF2": {"depth_Å": -1.41, "height_over_the_clean_face's_outermost_atoms_Å": 1.16, "nearest_neighbours_Å": {"Co": [1.88, 1.88, 1.88]}, "bader_charge_e": -0.01, "largest_move_of_a_film_atom_Å": 0.07, "strain_energy_of_the_film_without_its_guests_on_the_structures_mesh_eV": 0.09, "change_of_the_cell's_moment_μB": -1.5, "wavenumbers_cm-1": "385 385 564", "it_and_its_neighbours_Å": "B 0.00 0.00 1.16; Co -1.30 -0.75 0.02; Co 1.30 -0.75 0.02; Co 0.00 1.50 0.02"}}, "shallow": {"formation_energy_eV": {"from": "BH3 less 3/2 H2, in the gas", "rev-vdW-DF2": -0.55, "RPBE": -0.27, "BEEF-vdW": -0.27, "r²SCAN+rVV10": -0.24, "range": "0.31 eV, 93% of their mean size", "signs": "agree"}, "energy_over_that_on_the_face_eV": {"rev-vdW-DF2": -0.11, "RPBE": -0.17, "BEEF-vdW": -0.18, "r²SCAN+rVV10": -0.19, "range": "0.08 eV, 49% of their mean size", "signs": "agree"}, "in_rev-vdW-DF2": {"depth_Å": 0.75, "height_over_the_clean_face's_outermost_atoms_Å": -0.6, "nearest_neighbours_Å": {"Co": [1.85, 1.96, 1.96, 2.05, 2.05, 2.29]}, "bader_charge_e": -0.11, "largest_move_of_a_film_atom_Å": 1.02, "strain_energy_of_the_film_without_its_guests_on_the_structures_mesh_eV": 1.58, "change_of_the_cell's_moment_μB": -1.5, "wavenumbers_cm-1": "406 443 659", "it_and_its_neighbours_Å": "B 0.00 0.00 -0.60; Co 0.94 0.54 0.90; Co -0.76 1.07 -2.06; Co 0.54 -1.19 -2.06; Co -1.92 0.33 0.04; Co -0.68 -1.83 0.04; Co 1.70 0.98 -1.80"}}, "deep": {"formation_energy_eV": {"from": "BH3 less 3/2 H2, in the gas", "rev-vdW-DF2": -0.36, "RPBE": -0.16, "BEEF-vdW": -0.1, "r²SCAN+rVV10": -0.07, "range": "0.29 eV, 168% of their mean size", "signs": "agree"}, "energy_over_that_on_the_face_eV": {"rev-vdW-DF2": 0.08, "RPBE": -0.06, "BEEF-vdW": -0.02, "r²SCAN+rVV10": -0.02, "range": "0.14 eV, of values near zero", "signs": "differ"}, "in_rev-vdW-DF2": {"depth_Å": 2.74, "height_over_the_clean_face's_outermost_atoms_Å": -2.9, "nearest_neighbours_Å": {"Co": [1.88, 1.88, 1.89, 1.89, 1.89, 1.89]}, "bader_charge_e": -0.15, "largest_move_of_a_film_atom_Å": 0.18, "strain_energy_of_the_film_without_its_guests_on_the_structures_mesh_eV": 0.7, "change_of_the_cell's_moment_μB": -1.6, "wavenumbers_cm-1": "657 661 711", "it_and_its_neighbours_Å": "B 0.00 0.00 -2.90; Co 0.00 -1.52 -4.02; Co -1.31 0.76 -4.02; Co 1.31 0.76 -4.02; Co -1.32 -0.76 -1.79; Co 1.32 -0.76 -1.79; Co 0.00 1.53 -1.79"}}}, "barriers": {"rates": "By transition-state theory for one atom, at kT/h over the highest in free energy of the top and the two states, with no tunnelling or count of equivalent paths. Only that atom vibrates, harmonically and as in rev-vdW-DF2, with modes under 50 cm⁻¹ raised to that. At a top it has the two modes across its own motion.", "°C": [200, 300, 400], "from the face to the shallow state": {"route": "PET-MAD's route has 2 saddles, of which DFT tried the highest 1.", "inward": {"barrier_eV": {"rev-vdW-DF2": 1.45, "RPBE": 1.28, "BEEF-vdW": 1.35, "r²SCAN+rVV10": 1.66, "range": "0.38 eV, 26% of their mean size"}, "rev-vdW-DF2_zero_point_change_to_the_top_eV": 0.0, "rev-vdW-DF2_prefactor_at_300_°C_per_s": "5.1e+12", "log10_rate_constant_per_s": {"rev-vdW-DF2": [-2.8, -0.1, 1.8], "RPBE": [-0.9, 1.5, 3.1], "BEEF-vdW": [-1.8, 0.8, 2.5], "r²SCAN+rVV10": [-5.1, -1.9, 0.2], "range": [4.2, 3.4, 2.9]}}, "outward": {"barrier_eV": {"rev-vdW-DF2": 1.56, "RPBE": 1.45, "BEEF-vdW": 1.54, "r²SCAN+rVV10": 1.86, "range": "0.41 eV, 26% of their mean size"}, "rev-vdW-DF2_zero_point_change_to_the_top_eV": -0.01, "rev-vdW-DF2_prefactor_at_300_°C_per_s": "6.1e+12", "log10_rate_constant_per_s": {"rev-vdW-DF2": [-3.8, -0.9, 1.2], "RPBE": [-2.6, 0.1, 2.0], "BEEF-vdW": [-3.6, -0.7, 1.3], "r²SCAN+rVV10": [-6.9, -3.5, -1.0], "range": [4.3, 3.6, 3.0]}}, "top_in_rev-vdW-DF2": {"depth_Å": -0.58, "height_over_the_clean_face's_outermost_atoms_Å": 0.24, "nearest_neighbours_Å": {"Co": [1.77, 1.77, 1.77]}, "bader_charge_e": 0.24, "largest_move_of_a_film_atom_Å": 0.34, "strain_energy_of_the_film_without_its_guests_on_the_structures_mesh_eV": 1.43, "change_of_the_cell's_moment_μB": -2.3, "wavenumbers_cm-1": "697 701", "it_and_its_neighbours_Å": "B 0.00 0.00 0.24; Co -1.53 0.88 0.06; Co 1.53 0.88 0.05; Co 0.00 -1.76 0.06"}, "minima_on_its_two_sides_in_rev-vdW-DF2": {"outer": {"is": "on the face", "depth_Å": -1.45, "eV_against_the_top_on_the_structures_mesh": -1.31}, "inner": {"is": "shallow", "depth_Å": 0.68, "eV_against_the_top_on_the_structures_mesh": -1.4}}}, "from the shallow state to the deep state": {"route": "PET-MAD's route has 2 saddles, of which DFT tried the highest 1. DFT tried the tops of 2 routes.", "inward": {"barrier_eV": {"rev-vdW-DF2": 1.88, "RPBE": 1.73, "BEEF-vdW": 1.78, "r²SCAN+rVV10": 2.01, "range": "0.28 eV, 15% of their mean size"}, "rev-vdW-DF2_zero_point_change_to_the_top_eV": 0.0, "rev-vdW-DF2_prefactor_at_300_°C_per_s": "5.6e+12", "log10_rate_constant_per_s": {"rev-vdW-DF2": [-7.3, -3.8, -1.3], "RPBE": [-5.7, -2.5, -0.2], "BEEF-vdW": [-6.3, -3.0, -0.6], "r²SCAN+rVV10": [-8.7, -4.9, -2.3], "range": [3.0, 2.4, 2.1]}}, "outward": {"barrier_eV": {"rev-vdW-DF2": 1.68, "RPBE": 1.62, "BEEF-vdW": 1.62, "r²SCAN+rVV10": 1.84, "range": "0.22 eV, 13% of their mean size"}, "rev-vdW-DF2_zero_point_change_to_the_top_eV": -0.03, "rev-vdW-DF2_prefactor_at_300_°C_per_s": "8.7e+12", "log10_rate_constant_per_s": {"rev-vdW-DF2": [-4.7, -1.6, 0.6], "RPBE": [-4.0, -1.0, 1.1], "BEEF-vdW": [-4.1, -1.0, 1.1], "r²SCAN+rVV10": [-6.4, -3.0, -0.6], "range": [2.4, 2.0, 1.7]}}, "top_in_rev-vdW-DF2": {"depth_Å": 1.57, "height_over_the_clean_face's_outermost_atoms_Å": -1.92, "nearest_neighbours_Å": {"Co": [1.76, 1.76, 1.76]}, "bader_charge_e": 0.27, "largest_move_of_a_film_atom_Å": 0.34, "strain_energy_of_the_film_without_its_guests_on_the_structures_mesh_eV": 1.86, "change_of_the_cell's_moment_μB": -2.4, "wavenumbers_cm-1": "793 794", "it_and_its_neighbours_Å": "B 0.00 0.00 -1.92; Co -1.53 -0.88 -1.98; Co 0.00 1.76 -1.98; Co 1.53 -0.88 -1.98"}, "minima_on_its_two_sides_in_rev-vdW-DF2": {"outer": {"is": "shallow", "depth_Å": 0.67, "eV_against_the_top_on_the_structures_mesh": -1.7}, "inner": {"is": "deep", "depth_Å": 2.75, "eV_against_the_top_on_the_structures_mesh": -1.66}}}}, "doubts": ["Some of these results are doubtful; see the notes after them."], "notes_on_the_results": {"doubts": ["The top before the deep state may be too high, as another route couldn't be settled in DFT. Its proposed saddle didn't converge."]}, "run_times": ["a search with the learned potential PET-MAD, 6 runs (54 to 55 atoms): 3 to 386 s each on 16 vCPUs (AMD EPYC, Intel Xeon).", "rev-vdW-DF2 single point on a slab in our DFT code, 6 runs (54 to 55 atoms): 178 to 361 s each on 16 vCPUs (AMD EPYC, Intel Xeon).", "r²SCAN+rVV10 single point on a slab in our DFT code, 6 runs (54 to 55 atoms): 366 to 1,020 s each on 16 vCPUs (AMD EPYC, Intel Xeon)."]}